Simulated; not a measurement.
{"material": "amorphous Hf₀.₇Lu₀.₃O₁.₈₅ on monolayer MoSe₂", "family": "amorphous insulators on monolayer channels", "design": {"channel": "MoSe2", "host": "Hf", "guest": "Lu", "share": 0.3, "nitrogen": 0}, "what": "one periodic stack of partly crystallised Hf₀.₇Lu₀.₃O₁.₈₅ and monolayer MoSe₂, with two interfaces", "formula": "Hf28Lu12Mo12H8O78Se24", "method": "A stack is periodic, with one perfect trigonal prismatic sheet of 12 formula units between the two faces of a film of the insulator. The film was melted and quenched alone by the learned potential PET-MAD, with every mass set to 25 u, and four hydrogens on each face, which extra anions balance (two H₂O in an oxide). Restraints kept it within 21 Å, the anions apart, and each hydrogen on an anion near its face. That potential, with D3's dispersion, laid the sheet on the film and set the stack's height. Then r²SCAN+rVV10 relaxed its atoms for up to about eight steps at Γ, and r²SCAN at one other k-point lined up the sheet and the film's middle by the potentials at their atoms. The insulator's edges are medians over 6 cells of the glass alone, which PET-MAD quenched and r²SCAN relaxed. They are from PBE0 with 1/ε∞ of exact exchange, in one snapshot of PET-MAD's zero-point and 300 K vibrations. The sheet is cut from the 2H crystal, as r²SCAN+rVV10 relaxes that. Its edges are the free sheet's in HSE06, each moved as spin–orbit coupling moves r²SCAN's. The code is our DFT code, but for the crystal, the spin–orbit shifts and the glass's ε∞, which are VASP's.", "check_against_measurements": {"summary": "This method failed its check, against 20 barriers for holes by photoemission on MoS₂ and WS₂ of one or more layers. A change of insulator was 1.31 eV off (root mean square), where 0.5 was allowed and predicting no change gives 1.28. The values were 1.0 eV off, and the worst, one each of TiO₂ and ZnO, 2.5 eV. Three changes of channel on silica were 0.95 eV off, against 0.57. Six conduction edges by internal photoemission were from 0.4 eV too low to 1.4 eV too high. These figures are from before hydrogen was tethered to the anions in the melt. The channel's gap, which the barrier for electrons subtracts, is unchecked, as are the density, the permittivity and the bonds.", "properties": {}}, "caveats": ["The barriers rest on the dipoles of the film's faces, which the potential and the assumed amount of hydrogen set, and the standard errors leave that out. The potential feels no long-range field, and nothing keeps a film unpolarised. So a stack's barriers are for the film's middle, between faces whose own can differ by 2 eV. An insulator that is grown on a sheet may meet it quite differently, and its screening of the sheet's gap isn't included.", "A stack has a gap if r²SCAN gives it over 0.3 eV at its one k-point. The others are averaged in, and the mean is unsound if they are the majority.", "By our own rule, a cell is partly crystallised if its cations' strongest Bragg peak is over half a perfect crystal's. Glassy ones have 0.15 to 0.4 of it, and some lie between.", "The hybrid's gaps of these glasses can miss those of real films by about 2 eV either way. Silica's is 9.9 eV against a measured 8.9 (Afanas'ev and Stesmans, 2000).", "The quick quench leaves defects in some films, such as molecules of water, or silicon with under four anions."], "this_stack": {"electron_barrier_ev": 1.867, "hole_barrier_ev": 2.434, "r2scan_gap_at_one_k_point_ev": 2.0}, "mean_of_all_stacks": {"electron_barrier_ev": 2.2, "hole_barrier_ev": 2.101, "percent_with_a_gap": 100.0}, "partly_crystallised": true, "strongest_bragg_peak_of_the_cations": 0.619, "closest_pair_across_without_hydrogen": {"atoms": "Se–O", "angstrom": 2.88}, "hydrogens_on_no_anion": 0, "oxygens_with_two_or_more_hydrogens": 0, "quench_ps": 13.8, "structure_from_learned_potential": {"lattice_angstrom": [[11.46, 0.0, 0.0], [-5.73, 9.924, 0.0], [0.0, 0.0, 25.939]], "sites_fractional": [["Mo", 0.159, 0.6616, 0.0629], ["Se", 0.8248, 0.3274, 0.9998], ["Se", 0.8265, 0.3293, 0.1274], ["Mo", 0.3254, 0.9955, 0.064], ["Se", 0.9925, 0.6607, 0.9985], ["Se", 0.9934, 0.6621, 0.1266], ["Mo", 0.1584, 0.1615, 0.0633], ["Se", 0.8252, 0.8278, 0.9992], ["Se", 0.8265, 0.8287, 0.1269], ["Mo", 0.3248, 0.4929, 0.0637], ["Se", 0.992, 0.1617, 0.9994], ["Se", 0.992, 0.1618, 0.1268], ["Mo", 0.4926, 0.8281, 0.0632], ["Se", 0.1595, 0.4947, 0.9994], ["Se", 0.1585, 0.4951, 0.1269], ["Mo", 0.4909, 0.3276, 0.0641], ["Se", 0.1596, 0.9952, 0.9995], ["Se", 0.1575, 0.9944, 0.1271], ["Mo", 0.6602, 0.6615, 0.0636], ["Se", 0.3255, 0.3277, 0.9996], ["Se", 0.3238, 0.3272, 0.1277], ["Mo", 0.8262, 0.9952, 0.0633], ["Se", 0.4926, 0.6587, 0.0006], ["Se", 0.4925, 0.6613, 0.1272], ["Mo", 0.6591, 0.1625, 0.064], ["Se", 0.3262, 0.8299, 0.0002], ["Se", 0.3258, 0.8276, 0.127], ["Mo", 0.8268, 0.4949, 0.0631], ["Se", 0.492, 0.163, 0.001], ["Se", 0.4921, 0.1617, 0.1281], ["Mo", 0.9922, 0.8276, 0.0629], ["Se", 0.6589, 0.4941, 0.9998], ["Se", 0.6591, 0.4946, 0.1264], ["Mo", 0.9921, 0.3281, 0.0632], ["Se", 0.6591, 0.9961, 0.0002], ["Se", 0.659, 0.9945, 0.1271], ["O", 0.763, 0.2707, 0.4533], ["O", 0.6982, 0.5507, 0.5563], ["Hf", 0.514, 0.822, 0.6475], ["O", 0.8715, 0.8931, 0.527], ["O", 0.8556, 0.2268, 0.6701], ["Hf", 0.2426, 0.3454, 0.5174], ["O", 0.4833, 0.7577, 0.8133], ["Hf", 0.8042, 0.7057, 0.4927], ["Hf", 0.7628, 0.9616, 0.5611], ["O", 0.3409, 0.8094, 0.6216], ["O", 0.3993, 0.6141, 0.6351], ["Hf", 0.4182, 0.9557, 0.5573], ["O", 0.0655, 0.6295, 0.6202], ["O", 0.7814, 0.4607, 0.3516], ["Lu", 0.5972, 0.33, 0.5225], ["O", 0.0868, 0.9269, 0.4709], ["Hf", 0.288, 0.0822, 0.4375], ["O", 0.333, 0.9165, 0.7158], ["O", 0.3302, 0.4382, 0.8421], ["O", 0.6426, 0.7789, 0.6063], ["O", 0.8296, 0.0096, 0.7393], ["O", 0.8278, 0.4219, 0.653], ["O", 0.9014, 0.404, 0.7534], ["Lu", 0.6512, 0.4374, 0.6834], ["O", 0.283, 0.5562, 0.7322], ["O", 0.8384, 0.7716, 0.3367], ["Lu", 0.4461, 0.7131, 0.4797], ["Lu", 0.9584, 0.4944, 0.8269], ["Hf", 0.8522, 0.194, 0.7484], ["O", 0.1185, 0.4328, 0.5273], ["O", 0.348, 0.9772, 0.4865], ["O", 0.1328, 0.4303, 0.6373], ["O", 0.6851, 0.4913, 0.4584], ["O", 0.5796, 0.864, 0.4219], ["O", 0.485, 0.4506, 0.6492], ["Hf", 0.3006, 0.4362, 0.6787], ["O", 0.6107, 0.6748, 0.5037], ["O", 0.3968, 0.9329, 0.812], ["O", 0.7477, 0.7405, 0.7452], ["O", 0.0679, 0.3172, 0.7226], ["O", 0.3209, 0.3571, 0.7477], ["O", 0.8618, 0.3354, 0.8777], ["Hf", 0.216, 0.7264, 0.3564], ["O", 0.3456, 0.2282, 0.3742], ["O", 0.221, 0.188, 0.4749], ["Hf", 0.5365, 0.5769, 0.5791], ["O", 0.5342, 0.8251, 0.7207], ["O", 0.1322, 0.5225, 0.3533], ["Lu", 0.8625, 0.8355, 0.6745], ["O", 0.9987, 0.4846, 0.4554], ["O", 0.0761, 0.0496, 0.3945], ["O", 0.8479, 0.1782, 0.5718], ["Hf", 0.4625, 0.0888, 0.7552], ["O", 0.0468, 0.7266, 0.3263], ["Hf", 0.1818, 0.8152, 0.6658], ["O", 0.4593, 0.2135, 0.6975], ["O", 0.6227, 0.4643, 0.7622], ["O", 0.3761, 0.8127, 0.3166], ["Hf", 0.8246, 0.4615, 0.4247], ["O", 0.2243, 0.2484, 0.6416], ["Hf", 0.0112, 0.4682, 0.6877], ["Lu", 0.3125, 0.7409, 0.7669], ["O", 0.4281, 0.1907, 0.8103], ["Hf", 0.5218, 0.9357, 0.8645], ["O", 0.991, 0.2643, 0.8157], ["O", 0.5887, 0.137, 0.5365], ["O", 0.063, 0.1827, 0.5423], ["O", 0.9027, 0.6374, 0.8303], ["O", 0.5804, 0.5047, 0.8562], ["Lu", 0.0148, 0.1993, 0.6277], ["Lu", 0.4914, 0.637, 0.8739], ["O", 0.9322, 0.6751, 0.431], ["O", 0.4746, 0.2394, 0.4548], ["O", 0.8223, 0.3859, 0.5521], ["O", 0.6531, 0.1386, 0.7534], ["O", 0.8383, 0.8479, 0.4303], ["O", 0.4129, 0.347, 0.5535], ["O", 0.2913, 0.7543, 0.5268], ["Lu", 0.2286, 0.5982, 0.5836], ["O", 0.5889, 0.2968, 0.6104], ["O", 0.8097, 0.5864, 0.2366], ["O", 0.7957, 0.6333, 0.6488], ["O", 0.1188, 0.6622, 0.7169], ["Hf", 0.3841, 0.2208, 0.6271], ["Hf", 0.4479, 0.3677, 0.8039], ["O", 0.8739, 0.9917, 0.626], ["Lu", 0.1438, 0.7698, 0.4794], ["Hf", 0.7393, 0.6284, 0.8101], ["O", 0.7166, 0.0101, 0.8342], ["O", 0.5648, 0.6025, 0.3804], ["O", 0.1682, 0.5664, 0.818], ["Hf", 0.1872, 0.4124, 0.7894], ["O", 0.2042, 0.8824, 0.397], ["O", 0.6017, 0.0149, 0.6207], ["O", 0.6453, 0.8663, 0.3132], ["Hf", 0.0059, 0.0581, 0.4719], ["Hf", 0.6752, 0.854, 0.7756], ["O", 0.0603, 0.8836, 0.6715], ["O", 0.2606, 0.6818, 0.4292], ["O", 0.3258, 0.0355, 0.6009], ["Hf", 0.1505, 0.4693, 0.4225], ["Lu", 0.6304, 0.0511, 0.4641], ["O", 0.8209, 0.0739, 0.4857], ["Hf", 0.9242, 0.2923, 0.5032], ["Hf", 0.7255, 0.2258, 0.6122], ["Hf", 0.8725, 0.5662, 0.5916], ["O", 0.9587, 0.6918, 0.5317], ["Hf", 0.0055, 0.8542, 0.3888], ["Hf", 0.6782, 0.7931, 0.3781], ["O", 0.7012, 0.7658, 0.8424], ["O", 0.4728, 0.7912, 0.9122], ["O", 0.3709, 0.5513, 0.542], ["Hf", 0.8555, 0.6212, 0.3078], ["Lu", 0.4752, 0.4149, 0.4174], ["O", 0.3211, 0.4611, 0.4472], ["O", 0.0423, 0.2698, 0.4464], ["O", 0.5637, 0.8984, 0.527], ["O", 0.5613, 0.109, 0.8969], ["H", 0.6805, 0.8626, 0.2801], ["H", 0.4696, 0.8356, 0.3113], ["H", 0.2617, 0.2087, 0.3582], ["H", 0.7627, 0.5493, 0.2048], ["H", 0.7826, 0.0097, 0.8572], ["H", 0.5221, 0.1569, 0.8803], ["H", 0.7721, 0.2723, 0.8895], ["H", 0.9445, 0.269, 0.8476]]}, "structure_after_r2scan": {"lattice_angstrom": [[11.46, 0.0, 0.0], [-5.73, 9.924, 0.0], [0.0, 0.0, 25.939]], "sites_fractional": [["Mo", 0.1391, 0.6236, 0.0636], ["Se", 0.8033, 0.2886, 0.0005], ["Se", 0.8061, 0.2913, 0.1288], ["Mo", 0.304, 0.9561, 0.065], ["Se", 0.9717, 0.623, 0.9994], ["Se", 0.9736, 0.6239, 0.1276], ["Mo", 0.1379, 0.1231, 0.0641], ["Se", 0.8051, 0.7907, 0.9996], ["Se", 0.8049, 0.7897, 0.128], ["Mo", 0.3044, 0.4554, 0.0636], ["Se", 0.9713, 0.1233, 1.0], ["Se", 0.9716, 0.1236, 0.1282], ["Mo", 0.4719, 0.7908, 0.0636], ["Se", 0.1375, 0.4559, 0.9994], ["Se", 0.1387, 0.4569, 0.1277], ["Mo", 0.4703, 0.2895, 0.0648], ["Se", 0.1387, 0.9566, 0.0002], ["Se", 0.1366, 0.9558, 0.1284], ["Mo", 0.6391, 0.6234, 0.0637], ["Se", 0.3048, 0.2887, 0.9998], ["Se", 0.3035, 0.29, 0.1284], ["Mo", 0.8052, 0.957, 0.0644], ["Se", 0.472, 0.6225, 0.9998], ["Se", 0.4716, 0.6231, 0.1273], ["Mo", 0.6381, 0.1245, 0.0654], ["Se", 0.3054, 0.7916, 0.0], ["Se", 0.3052, 0.7889, 0.1282], ["Mo", 0.8059, 0.4566, 0.064], ["Se", 0.4703, 0.1233, 0.0015], ["Se", 0.4702, 0.1231, 0.1293], ["Mo", 0.9712, 0.7895, 0.0638], ["Se", 0.6379, 0.455, 0.0001], ["Se", 0.6387, 0.457, 0.1276], ["Mo", 0.9711, 0.29, 0.0641], ["Se", 0.6401, 0.9605, 0.0011], ["Se", 0.6379, 0.956, 0.1286], ["O", 0.7642, 0.2827, 0.4519], ["O", 0.7026, 0.5607, 0.5562], ["Hf", 0.5207, 0.8312, 0.6474], ["O", 0.8713, 0.9023, 0.5263], ["O", 0.8661, 0.2395, 0.6702], ["Hf", 0.2464, 0.3562, 0.5175], ["O", 0.4973, 0.7727, 0.8139], ["Hf", 0.8061, 0.7156, 0.4927], ["Hf", 0.7653, 0.9731, 0.5613], ["O", 0.348, 0.8211, 0.6219], ["O", 0.4054, 0.6237, 0.6358], ["Hf", 0.4213, 0.9649, 0.5566], ["O", 0.0687, 0.6372, 0.6206], ["O", 0.7867, 0.4746, 0.3506], ["Lu", 0.6017, 0.3399, 0.5225], ["O", 0.0917, 0.9405, 0.4713], ["Hf", 0.2905, 0.0926, 0.4372], ["O", 0.3374, 0.9264, 0.717], ["O", 0.3432, 0.4527, 0.8432], ["O", 0.6474, 0.7886, 0.605], ["O", 0.8405, 0.0215, 0.737], ["O", 0.8301, 0.4297, 0.6523], ["O", 0.9036, 0.4136, 0.7529], ["Lu", 0.6569, 0.4481, 0.683], ["O", 0.31, 0.5714, 0.7358], ["O", 0.8394, 0.7799, 0.3367], ["Lu", 0.447, 0.7213, 0.479], ["Lu", 0.9688, 0.5075, 0.8256], ["Hf", 0.8592, 0.2041, 0.7487], ["O", 0.119, 0.44, 0.5284], ["O", 0.351, 0.9867, 0.4863], ["O", 0.14, 0.44, 0.638], ["O", 0.6874, 0.5004, 0.458], ["O", 0.5834, 0.8725, 0.4221], ["O", 0.4892, 0.4583, 0.6491], ["Hf", 0.3072, 0.4459, 0.6804], ["O", 0.6108, 0.6802, 0.503], ["O", 0.4094, 0.9457, 0.8127], ["O", 0.7537, 0.7509, 0.7439], ["O", 0.0793, 0.3391, 0.7241], ["O", 0.3237, 0.3597, 0.7492], ["O", 0.869, 0.3494, 0.8764], ["Hf", 0.2186, 0.7375, 0.3561], ["O", 0.3518, 0.2373, 0.3736], ["O", 0.2265, 0.2039, 0.4724], ["Hf", 0.5392, 0.585, 0.5788], ["O", 0.5438, 0.8403, 0.7204], ["O", 0.1327, 0.5334, 0.3532], ["Lu", 0.869, 0.8477, 0.674], ["O", 0.001, 0.4961, 0.4556], ["O", 0.077, 0.0585, 0.394], ["O", 0.8565, 0.1926, 0.5715], ["Hf", 0.4699, 0.099, 0.756], ["O", 0.0498, 0.7377, 0.3254], ["Hf", 0.1881, 0.8214, 0.6669], ["O", 0.4647, 0.2223, 0.698], ["O", 0.628, 0.4772, 0.7612], ["O", 0.3776, 0.8207, 0.3158], ["Hf", 0.8277, 0.4744, 0.4236], ["O", 0.2299, 0.2575, 0.6425], ["Hf", 0.0135, 0.4743, 0.6873], ["Lu", 0.3247, 0.7527, 0.7676], ["O", 0.4429, 0.2047, 0.8114], ["Hf", 0.5373, 0.9503, 0.8642], ["O", 0.9991, 0.276, 0.8157], ["O", 0.5945, 0.1461, 0.5364], ["O", 0.0709, 0.1886, 0.5425], ["O", 0.9139, 0.6517, 0.8269], ["O", 0.5931, 0.518, 0.856], ["Lu", 0.0229, 0.2099, 0.6256], ["Lu", 0.5056, 0.6513, 0.8745], ["O", 0.9364, 0.6863, 0.4315], ["O", 0.4772, 0.2479, 0.4554], ["O", 0.8247, 0.3966, 0.5514], ["O", 0.6603, 0.1482, 0.752], ["O", 0.8399, 0.8555, 0.4299], ["O", 0.4186, 0.3607, 0.5523], ["O", 0.292, 0.763, 0.5271], ["Lu", 0.2335, 0.6079, 0.5846], ["O", 0.5922, 0.3046, 0.61], ["O", 0.8098, 0.6016, 0.2351], ["O", 0.8001, 0.644, 0.6485], ["O", 0.132, 0.6668, 0.7167], ["Hf", 0.3895, 0.2297, 0.6283], ["Hf", 0.4575, 0.3792, 0.8042], ["O", 0.8805, 0.0028, 0.6247], ["Lu", 0.1463, 0.7802, 0.4794], ["Hf", 0.7481, 0.6404, 0.8091], ["O", 0.7318, 0.028, 0.8312], ["O", 0.5664, 0.6108, 0.3816], ["O", 0.179, 0.5799, 0.8178], ["Hf", 0.1999, 0.426, 0.7909], ["O", 0.2069, 0.8927, 0.3969], ["O", 0.6145, 0.0241, 0.62], ["O", 0.6436, 0.872, 0.3134], ["Hf", 0.0099, 0.0697, 0.4722], ["Hf", 0.686, 0.8669, 0.7747], ["O", 0.0652, 0.8882, 0.6724], ["O", 0.2625, 0.6927, 0.4287], ["O", 0.3328, 0.0468, 0.6005], ["Hf", 0.1517, 0.4799, 0.4221], ["Lu", 0.6324, 0.0612, 0.4633], ["O", 0.8233, 0.0863, 0.486], ["Hf", 0.9245, 0.3054, 0.5026], ["Hf", 0.731, 0.235, 0.6119], ["Hf", 0.8772, 0.5776, 0.5913], ["O", 0.9626, 0.704, 0.5318], ["Hf", 0.0075, 0.8642, 0.3881], ["Hf", 0.6805, 0.8008, 0.378], ["O", 0.7145, 0.7806, 0.8414], ["O", 0.4886, 0.8074, 0.9126], ["O", 0.3734, 0.5621, 0.5423], ["Hf", 0.8592, 0.6333, 0.3063], ["Lu", 0.4753, 0.4232, 0.4187], ["O", 0.3235, 0.4744, 0.4474], ["O", 0.0443, 0.2811, 0.4467], ["O", 0.5646, 0.9062, 0.5264], ["O", 0.5833, 0.1268, 0.8959], ["H", 0.6813, 0.8794, 0.2798], ["H", 0.4708, 0.841, 0.3113], ["H", 0.273, 0.218, 0.3537], ["H", 0.7537, 0.5479, 0.2071], ["H", 0.8023, 0.0354, 0.8538], ["H", 0.5431, 0.1754, 0.8804], ["H", 0.78, 0.2846, 0.8888], ["H", 0.951, 0.2795, 0.8472]]}, "definitions": "The barrier for holes is the channel's valence edge less the insulator's, and that for electrons is the insulator's conduction edge less the channel's. By our own rule, the glass's valence edge passes over one filled level for every 20 anions, which in oxides usually puts it 0.2 to 0.7 eV under the highest, and with nitrogen can put it further. Its conduction edge passes over up to as many empty levels that are spread over fewer than ten atoms.", "run_times": ["r²SCAN and HSE06 on the channel in our DFT code, 2 runs (3 to 12 atoms): 10 to 58 s each on 16 vCPUs (AMD EPYC).", "melt, quench and vibrations of the glass with PET-MAD, 6 runs (97 atoms): 1,562 to 2,015 s each on 4 vCPUs (AMD EPYC).", "r²SCAN relaxation of the glass in our DFT code, 6 runs (97 atoms): 125 to 621 s each on 16 vCPUs (AMD EPYC, Intel Xeon).", "levels of the glass in our DFT code, once with HSE06 and twice with dielectric-dependent PBE0, 6 runs (97 atoms): 399 to 731 s each on 16 vCPUs (AMD EPYC, Intel Xeon).", "melt and quench of the film with PET-MAD, 16 runs (126 atoms): 710 to 1,511 s each on 4 vCPUs (AMD EPYC, Intel Xeon).", "relaxation of the sheet on the film with PET-MAD and D3, 16 runs (162 atoms): 271 to 607 s each on 4 vCPUs (AMD EPYC, Intel Xeon).", "r²SCAN+rVV10 relaxation of the stack in our DFT code, 16 runs (162 atoms): 100 to 324 s each on 16 vCPUs (AMD EPYC, Intel Xeon)."]}